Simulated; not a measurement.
{"material": "amorphous Si₅₄Al₂₆K₂₀ oxide", "family": "silicate glasses and oxynitrides", "design": {"base": "Si", "second": "Al", "second_percent": 26, "third": "K", "third_percent": 20, "fourth": null, "fourth_percent": 0, "nitrogen": 0}, "nominal_atomic_percent": {"Al": 10.12, "K": 7.78, "O": 61.09, "Si": 21.01}, "method": "One cell of this glass, which learned potentials quenched from the melt and DFT then relaxed. One cell's values scatter about the glass's. Springs kept the hot anions from pairing. So fast a quench leaves more disorder than a real glass has, and the composition may really crystallise or unmix. VASP then calculated the cells in r²SCAN+rVV10 at one k-point, without spin. A cell counts as relaxed if no force is over 0.15 eV/Å. A learned potential proposes how the ions follow a strain or a field, and directions in which it slides are pinned. That can leave one cell's modulus a fifth too high. The moduli are Voigt's averages, an upper bound. Neighbours are counted within 1.32 times the cation's usual distance to its three nearest anions, and their means are over the cations. The mean bond length averages each kind of bond's median. The formation energy is from the elements' crystals and molecules, whose runs had their own cutoff and k-meshes, with no correction. The electrons' responses are plain r²SCAN's. The spectrum is of independent electrons on a finer mesh, with the empty bands raised by HSE06's shift. Tauc's line is fitted where α is 30,000 to 200,000 per cm, and no gap is given where it ends well below the cells' lowest transitions. The index is at 633 nm, from ε∞ in a finite field, with that spectrum's dispersion.", "check_against_measurements": {"summary": "Against measurements on dense films and bulk glasses of oxides and oxynitrides, this method's mean error, and its root-mean-square error in a change, were: density 1% low and 5% (45 cases); Young's modulus 18% low and 21% (29 cases); index 1% high and 3% (34 cases); dielectric constant κ 3% low and 37% (76 cases); Tauc gap 13% low and 23% (31 cases, and 1 with no value). Over amorphous materials of all sorts, they were 1% high and 2% for 50 bond lengths, and 1% high and 13% for 53 coordination numbers. No formation energy or thermal conductivity was compared.", "properties": {"density": {"bar": "met", "least_change_taken_as_resolved": "12%"}, "Young's modulus": {"bar": "missed, with an error in a change of 21% (23% among films), against a bar of 11% and 64% for predicting no change", "least_change_taken_as_resolved": "26%"}, "refractive index": {"bar": "missed, with an error in a change of 4.1% among films, against a bar of 3.5% and 19% for predicting no change", "least_change_taken_as_resolved": "7%"}, "dielectric constant κ": {"bar": "missed, with an error in a change of 37% (45% among films), against a bar of 15% and 90% for predicting no change", "least_change_taken_as_resolved": "57%"}, "Tauc gap": {"bar": "missed, with an error in a change of 23%, against a bar of 9% and 39% for predicting no change", "least_change_taken_as_resolved": "26%"}, "mean bond length": {"bar": "missed, with an error in a change of 2.7% among films, against a bar of 2% and 22% for predicting no change", "least_change_taken_as_resolved": "4%"}, "mean coordination number": {"bar": "missed, with an error in a change of 13% (15% among films), against a bar of 10% and 69% for predicting no change", "least_change_taken_as_resolved": "17%"}}}, "atoms_in_the_cell": {"Al": 10, "K": 8, "O": 61, "Si": 21}, "density_g_per_cm3": 2.237, "youngs_modulus_gpa": 50.483, "mean_coordination": 4.564, "mean_bond_length_angstrom": 2.063, "formation_energy_ev_per_atom": -2.947, "static_dielectric_constant": 5.589, "refractive_index": 1.475, "tauc_gap_ev": 6.012, "bulk_modulus_gpa": 28.391, "shear_modulus_gpa": 20.971, "electronic_dielectric_constant": 2.148, "hse06_gap_between_levels_at_gamma_ev": 4.188, "failures": [], "structure_from_the_learned_potential": {"cubic_cell_side_angstrom": 11.705, "positions_angstrom": {"Al": [[6.575, 3.5, 11.258], [4.979, 0.06, 11.063], [1.012, 3.064, 5.197], [11.266, 5.329, 9.835], [8.729, 3.849, 5.785], [4.342, 5.347, 11.092], [5.368, 0.173, 4.084], [3.503, 8.853, 7.694], [10.172, 9.404, 1.33], [9.817, 1.871, 4.519]], "K": [[6.845, 6.743, 4.944], [1.405, 7.19, 0.548], [0.912, 0.877, 2.477], [6.298, 8.547, 0.689], [2.358, 0.204, 6.94], [8.431, 9.283, 9.375], [9.174, 2.825, 8.867], [3.233, 5.803, 4.825]], "O": [[4.649, 7.976, 4.241], [8.743, 3.542, 3.983], [11.318, 7.028, 4.726], [9.247, 2.24, 6.127], [0.752, 4.791, 5.32], [6.658, 11.212, 11.048], [9.998, 3.961, 1.808], [11.579, 8.735, 8.746], [8.64, 9.993, 2.038], [7.8, 0.725, 1.482], [11.283, 10.868, 10.097], [2.118, 11.667, 10.934], [9.179, 0.232, 10.969], [2.189, 2.521, 11.242], [1.562, 9.2, 10.753], [2.195, 7.734, 7.666], [7.102, 6.556, 8.722], [5.384, 5.762, 0.726], [7.566, 5.017, 1.987], [2.603, 2.529, 4.523], [3.015, 10.16, 8.772], [4.706, 3.59, 5.678], [7.333, 2.017, 10.919], [0.255, 3.943, 8.973], [10.706, 8.724, 11.422], [4.496, 1.192, 9.773], [9.855, 5.136, 5.995], [4.806, 0.921, 0.891], [4.657, 0.934, 5.529], [2.976, 3.278, 8.731], [4.143, 10.203, 11.137], [1.254, 2.603, 6.845], [8.08, 7.368, 10.994], [4.901, 3.683, 10.556], [4.591, 6.421, 9.797], [10.844, 8.297, 2.467], [0.049, 5.864, 2.347], [11.623, 6.551, 7.225], [3.376, 3.019, 1.767], [9.363, 6.12, 3.296], [5.108, 5.569, 7.304], [11.5, 2.193, 4.339], [7.506, 4.726, 10.595], [2.78, 5.02, 0.112], [10.959, 10.982, 1.082], [0.938, 3.595, 1.57], [5.082, 8.133, 7.882], [5.521, 3.028, 8.122], [11.588, 1.375, 11.405], [6.893, 11.266, 3.661], [9.591, 5.666, 9.426], [4.979, 1.865, 3.371], [1.14, 1.486, 9.064], [4.192, 10.625, 3.722], [11.361, 5.064, 11.548], [5.278, 5.076, 3.387], [0.794, 6.564, 9.666], [9.357, 0.489, 3.579], [7.177, 4.262, 6.406], [3.494, 9.648, 6.09], [5.921, 3.317, 1.301]], "Si": [[10.719, 11.704, 11.382], [5.492, 6.685, 8.482], [2.307, 3.615, 0.709], [1.324, 1.315, 10.641], [11.303, 5.804, 5.835], [5.675, 4.095, 6.899], [1.375, 2.973, 8.379], [8.128, 6.122, 10.028], [4.405, 2.712, 9.274], [7.713, 0.608, 11.58], [2.743, 10.267, 10.353], [10.808, 6.896, 3.207], [8.901, 4.636, 2.784], [0.77, 7.396, 8.295], [11.396, 4.618, 1.344], [5.943, 4.943, 2.0], [4.142, 2.326, 4.869], [8.224, 11.424, 2.727], [4.125, 9.355, 4.672], [11.682, 9.293, 10.273], [4.763, 2.225, 1.762]]}}, "structure_relaxed_by_dft": {"cubic_cell_side_angstrom": 11.683, "positions_angstrom": {"Al": [[6.564, 3.527, 11.249], [4.964, 0.049, 11.063], [1.029, 3.067, 5.137], [11.273, 5.311, 9.804], [8.751, 3.814, 5.813], [4.315, 5.359, 11.105], [5.328, 0.17, 4.041], [3.542, 8.857, 7.691], [10.123, 9.387, 1.276], [9.815, 1.852, 4.511]], "K": [[6.802, 6.604, 4.938], [1.389, 7.207, 0.555], [0.891, 0.887, 2.402], [6.279, 8.536, 0.713], [2.22, 0.141, 6.837], [8.221, 9.366, 9.368], [9.217, 2.769, 8.926], [3.238, 5.797, 5.063]], "O": [[4.62, 7.902, 4.207], [8.764, 3.508, 4.006], [11.285, 7.04, 4.716], [9.283, 2.206, 6.14], [0.742, 4.786, 5.228], [6.646, 11.193, 11.032], [9.93, 3.973, 1.782], [11.591, 8.692, 8.687], [8.599, 10.008, 1.965], [7.825, 0.783, 1.452], [11.241, 10.837, 10.019], [2.096, 11.658, 10.922], [9.144, 0.257, 10.884], [2.148, 2.559, 11.192], [1.553, 9.192, 10.704], [2.258, 7.709, 7.665], [7.115, 6.537, 8.744], [5.343, 5.757, 0.778], [7.476, 5.024, 2.131], [2.614, 2.561, 4.466], [3.02, 10.175, 8.738], [4.703, 3.545, 5.739], [7.288, 2.038, 10.872], [0.275, 3.932, 8.929], [10.692, 8.695, 11.375], [4.478, 1.198, 9.798], [9.85, 5.123, 6.0], [4.817, 0.88, 0.927], [4.606, 0.906, 5.495], [3.005, 3.3, 8.704], [4.121, 10.177, 11.12], [1.317, 2.641, 6.788], [8.108, 7.409, 10.996], [4.887, 3.704, 10.566], [4.599, 6.421, 9.808], [10.762, 8.304, 2.462], [0.009, 5.873, 2.32], [0.009, 6.492, 7.194], [3.356, 2.98, 1.729], [9.333, 6.101, 3.32], [5.134, 5.549, 7.323], [11.497, 2.165, 4.317], [7.523, 4.763, 10.659], [2.75, 5.034, 0.135], [10.917, 10.965, 1.023], [0.914, 3.586, 1.597], [5.12, 8.132, 7.898], [5.569, 3.018, 8.173], [11.538, 1.39, 11.309], [6.872, 11.293, 3.61], [9.6, 5.665, 9.422], [4.975, 1.875, 3.364], [1.184, 1.481, 8.998], [4.195, 10.558, 3.685], [11.356, 5.013, 11.508], [5.126, 4.942, 3.413], [0.829, 6.54, 9.655], [9.353, 0.476, 3.565], [7.187, 4.214, 6.405], [3.551, 9.612, 6.075], [5.909, 3.308, 1.299]], "Si": [[10.682, 0.003, 11.297], [5.511, 6.677, 8.498], [2.275, 3.62, 0.713], [1.319, 1.331, 10.585], [11.296, 5.792, 5.803], [5.692, 4.062, 6.931], [1.412, 2.979, 8.331], [8.153, 6.143, 10.047], [4.41, 2.716, 9.291], [7.694, 0.634, 11.532], [2.728, 10.265, 10.321], [10.76, 6.899, 3.2], [8.863, 4.62, 2.813], [0.823, 7.361, 8.275], [11.35, 4.607, 1.337], [5.86, 4.906, 2.049], [4.139, 2.328, 4.854], [8.21, 11.432, 2.685], [4.131, 9.295, 4.644], [11.651, 9.264, 10.211], [4.752, 2.212, 1.756]]}}, "run_times": ["melt and quench on the learned potential PET-MAD-S 1.6 (with VASP's single points, to correct its pressure), 6 runs (100 to 101 atoms): 3,431 to 6,521 s each on 4 vCPUs (AMD EPYC, Intel Xeon).", "r²SCAN+rVV10 relaxation in VASP, 6 runs (100 to 101 atoms): 536 to 1,394 s each on 16 vCPUs (AMD EPYC, Intel Xeon).", "r²SCAN response to a field in VASP, 4 runs (100 to 101 atoms): 1,096 to 2,314 s each on 16 vCPUs (AMD EPYC, Intel Xeon).", "r²SCAN+rVV10 force constants in VASP, 4 runs (100 to 101 atoms): 490 to 852 s each on 16 vCPUs (AMD EPYC, Intel Xeon).", "r²SCAN+rVV10 elastic constants in VASP, 6 runs (100 to 101 atoms): 989 to 1,390 s each on 16 vCPUs (AMD EPYC).", "HSE06 levels in VASP, 4 runs (100 to 101 atoms): 152 to 180 s each on 16 vCPUs (AMD EPYC, Intel Xeon).", "r²SCAN optical spectrum in VASP, 4 runs (100 to 101 atoms): 418 to 823 s each on 16 vCPUs (AMD EPYC, Intel Xeon).", "r²SCAN response to a field in VASP (again, by damped steps, as the Born charges had missed their sum rule) (101 atoms): 1,606 s on 16 vCPUs (Intel Xeon)."]}